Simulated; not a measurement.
{"conductor": "Cu (fcc)", "boundary": "Σ3 (11 11 -7)/(-1 -1 17)[1-10] asymmetric tilt boundary", "disorientation_deg": 60.0, "series": ["The resistance of grain boundaries in Cu (fcc): the misorientation of the (111) twin, on other planes through [1-10]", "The resistance of the Σ3 (11 11 -7)/(-1 -1 17)[1-10] asymmetric tilt boundary in cubic conductors"], "method": "Landauer transmission at zero bias between two semi-infinite perfect crystals, from plane-wave PAW DFT in our DFT code, in r²SCAN, PBEsol and LAK (the meta-GGA of Lebeda, Aschebrock and Kümmel), all on one structure. The junction's potential comes from a slab of 288 atoms, with about 15 Å or more of each crystal, k-points that span 38 Å or more, a Gaussian smearing of 0.1 eV and no search for lower electronic states. Each crystal's potential comes from a bulk run of its own. The plane waves fade out smoothly around 450 eV in r²SCAN, 360 eV in PBEsol and 570 eV in LAK. The conductance per area, G, is averaged over the electrons' energies at 300 K, with the atoms at rest, and is summed over 909 inequivalent k-points in r²SCAN, which the program refined. With G₁ and G₂ the perfect crystals' ballistic conductances, the specific resistance is 1/G − (1/G₁ + 1/G₂)/2, a formula that takes the arriving electrons' directions to be randomised. 1 fΩ m² is 10⁻¹⁵ Ω m². In r²SCAN, PBEsol and LAK we left out the program's second self-consistent run, at 300 K and on refined k-points.", "structure_found_by": "The clean boundary is flat, ordered and at 0 K. 13,962 trials on interatomic potentials, ranked by the learned potential PET-MAD, proposed its forms. r²SCAN relaxed the best in a periodic bicrystal, whose boundaries are about 18 Å apart, and this is the lowest that ended soundly, or the simplest that ties with it. It was then set between two perfect crystals at r²SCAN's lattice, which were held at the offset of that bicrystal's grains, and r²SCAN relaxed the 30 Å between them again, in a slab with about 7 Å or more of each.", "tests": "On 15 ordered grain boundaries in 11 conductors, 25 Å of each crystal in the slab changed the resistance by at most 0.5%. Relaxing a region about 10 Å thicker around each of those boundaries changed its resistance by at most 2%. As a second code, SIESTA with TBtrans repeated 200 of our smaller ordered boundaries in PBEsol, on the same structures and by the same formula. Of those, 95 had a guest, and 183 were drawn at random. It gave no result on 2 more. Our DFT code's whole resistance differed from SIESTA's by a median 1.3%, and by at most 20%.", "lab_check": "This method missed its lab check. As a share of what measured polycrystals show for each boundary crossed, which is itself uncertain by up to twofold, the median resistance of clean coincidence boundaries was about 90% in Al, 20% in Cu and 20% in Ni. Against less certain measurements it was about 50% in Au and 80% in Mo. Aluminium's coherent twin resisted 9 times as much as in its one measurement, in each of two programs. Earlier studies by this method missed too, as real boundaries in bulk metals resisted more than the calculated ones.", "results": {"r²SCAN": {"specific_resistance_fOhm_m2": 0.12, "conductance_per_fOhm_m2": 0.9879, "perfect_crystal's_ballistic_conductance_per_fOhm_m2": {"lower grain": 1.13, "upper grain": 1.11}, "percent_of_channels_reflected": {"lower grain": 12.4, "upper grain": 11.2}, "percent_that_must_reflect_for_want_of_a_channel_at_the_same_wavevector_of_this_cell": {"lower grain": 6.0, "upper grain": 5.0}, "program's_estimate_of_the_k_sum's_error_in_the_conductance_percent": 0.3}, "PBEsol": {"specific_resistance_fOhm_m2": 0.12, "conductance_per_fOhm_m2": 0.9889, "perfect_crystal's_ballistic_conductance_per_fOhm_m2": {"lower grain": 1.13, "upper grain": 1.12}, "percent_of_channels_reflected": {"lower grain": 12.3, "upper grain": 11.4}, "percent_that_must_reflect_for_want_of_a_channel_at_the_same_wavevector_of_this_cell": {"lower grain": 6.0, "upper grain": 5.0}, "program's_estimate_of_the_k_sum's_error_in_the_conductance_percent": 0.3}, "LAK": {"specific_resistance_fOhm_m2": 0.122, "conductance_per_fOhm_m2": 0.9833, "perfect_crystal's_ballistic_conductance_per_fOhm_m2": {"lower grain": 1.13, "upper grain": 1.11}, "percent_of_channels_reflected": {"lower grain": 12.7, "upper grain": 11.4}, "percent_that_must_reflect_for_want_of_a_channel_at_the_same_wavevector_of_this_cell": {"lower grain": 6.0, "upper grain": 5.0}, "program's_estimate_of_the_k_sum's_error_in_the_conductance_percent": 0.2}}, "range_across_methods_as_percent_of_their_mean": 2.3, "resistivity_that_one_such_boundary_across_a_line_every_10_nm_would_add_uOhm_cm": {"r²SCAN": 1.2, "PBEsol": 1.2, "LAK": 1.22}, "the_boundary": {"about": "In r²SCAN, for the clean boundary in the periodic bicrystal. A bond joins atoms within 3.05 Å. An atom is disturbed if its neighbours lie, as a root mean square, over a tenth of the shortest bond from their places in either grain.", "lattice_constants_A": [3.576, 3.576, 3.576], "energy_J_m2": 0.658, "excess_volume_A3_per_A2": 0.15, "repeat's_area_A2": 54.5, "the_boundary's_plane_is": "no mirror or glide plane", "disturbed_atoms_per_nm2": 40.3, "net_bonds_missing_per_nm2": 7.3, "shortest_distances_A": {"bicrystal": {"Cu–Cu": 2.38}, "bulk": {"Cu–Cu": 2.53}}}, "its_electrons": {"method": "r²SCAN", "percent_reflected_at_0.15_eV_below_the_Fermi_level_at_it_and_0.15_eV_above": [11, 12, 13], "least_and_most_Bader_charge_e": {"between_the_crystals": {"Cu": [-0.04, 0.03]}, "in_the_lower_crystal": {"Cu": 0.0}}}, "structure": {"repeat_in_the_plane_A": [[2.5284, 0.0, 0.0], [-1.2642, 21.5654, 0.0]], "lower_crystal": {"fills_the_heights_below_A": 2.863, "vectors_A": [[-2.5284, 0.0, 0.0], [-1.2642, -21.5654, 0.0], [1.2642, 9.7081, 0.2096]], "atoms_A": [["Cu", 0.632, 10.783, 9.046]]}, "atoms_between_A": [["Cu", 0.632, 9.598, 2.967], ["Cu", -0.632, 19.302, 3.179], ["Cu", 1.896, 7.447, 3.381], ["Cu", 0.632, 17.157, 3.603], ["Cu", 0.632, 5.294, 3.8], ["Cu", -0.632, 15.013, 4.025], ["Cu", 1.896, 3.143, 4.219], ["Cu", 0.632, 12.869, 4.442], ["Cu", 0.632, 0.992, 4.641], ["Cu", 1.896, 10.719, 4.851], ["Cu", 0.632, 20.409, 5.063], ["Cu", 0.632, 8.561, 5.262], ["Cu", -0.632, 18.265, 5.494], ["Cu", 1.896, 6.407, 5.677], ["Cu", 0.632, 16.126, 5.922], ["Cu", 0.632, 4.252, 6.097], ["Cu", -0.632, 13.988, 6.343], ["Cu", 1.896, 2.097, 6.52], ["Cu", 0.632, 11.838, 6.746], ["Cu", -0.632, 21.512, 6.949], ["Cu", 1.896, 9.678, 7.141], ["Cu", 0.632, 19.37, 7.381], ["Cu", 0.632, 7.52, 7.557], ["Cu", -0.632, 17.231, 7.82], ["Cu", 1.896, 5.366, 7.975], ["Cu", 0.632, 15.103, 8.251], ["Cu", 0.632, 3.206, 8.393], ["Cu", -0.632, 12.962, 8.647], ["Cu", 1.896, 1.052, 8.826], ["Cu", 0.632, 10.793, 9.022], ["Cu", -0.632, 20.471, 9.268], ["Cu", 1.896, 8.637, 9.431], ["Cu", 0.632, 18.33, 9.707], ["Cu", 0.632, 6.488, 9.854], ["Cu", 1.896, 4.321, 10.26], ["Cu", -0.632, 16.207, 10.17], ["Cu", 0.632, 14.088, 10.573], ["Cu", 0.632, 2.165, 10.697], ["Cu", -0.632, 11.903, 10.901], ["Cu", 1.896, 0.017, 11.146], ["Cu", 0.632, 9.743, 11.308], ["Cu", -0.632, 19.415, 11.586], ["Cu", 1.896, 7.619, 11.744], ["Cu", 0.632, 5.445, 12.121], ["Cu", 0.632, 17.29, 12.075], ["Cu", 1.896, 3.288, 12.558], ["Cu", -0.632, 15.206, 12.557], ["Cu", 0.632, 12.998, 12.781], ["Cu", 0.632, 1.164, 13.021], ["Cu", -0.632, 10.826, 13.168], ["Cu", 0.632, 20.536, 13.421], ["Cu", 0.632, 8.748, 13.678], ["Cu", 1.896, 6.568, 13.978], ["Cu", -0.632, 18.327, 13.951], ["Cu", 0.632, 4.402, 14.401], ["Cu", 0.632, 16.256, 14.686], ["Cu", -0.632, 14.005, 14.701], ["Cu", 1.896, 2.338, 14.943], ["Cu", 0.632, 11.852, 15.0], ["Cu", 0.632, 0.159, 15.26], ["Cu", 1.896, 9.85, 15.693], ["Cu", 0.632, 19.553, 15.676], ["Cu", 0.632, 7.632, 15.877], ["Cu", 1.896, 5.473, 16.202], ["Cu", -0.632, 17.682, 16.674], ["Cu", -0.632, 15.24, 16.739], ["Cu", -0.632, 12.679, 16.888], ["Cu", 0.632, 3.495, 16.962], ["Cu", 1.896, 1.265, 17.146], ["Cu", -0.632, 20.615, 17.461], ["Cu", 1.896, 8.569, 17.799], ["Cu", 0.632, 10.792, 17.897], ["Cu", 0.632, 6.326, 18.076], ["Cu", 0.632, 13.947, 18.502], ["Cu", 0.632, 16.434, 18.558], ["Cu", 0.632, 18.888, 18.706], ["Cu", 0.632, 2.261, 19.075], ["Cu", 1.896, 4.51, 19.266], ["Cu", 1.896, 0.02, 19.293], ["Cu", -0.632, 12.285, 19.844], ["Cu", 1.896, 7.318, 19.885], ["Cu", 1.896, 9.817, 19.89], ["Cu", -0.632, 15.0, 20.3], ["Cu", -0.632, 17.496, 20.465], ["Cu", -0.632, 19.959, 20.706], ["Cu", 0.632, 0.934, 21.161], ["Cu", 0.632, 3.393, 21.219], ["Cu", 0.632, 5.812, 21.324], ["Cu", 0.632, 8.476, 21.633], ["Cu", 0.632, 11.002, 21.706], ["Cu", 0.632, 13.474, 21.831], ["Cu", 0.632, 16.049, 22.164], ["Cu", 0.632, 18.542, 22.397], ["Cu", 0.632, 21.015, 22.68], ["Cu", 1.896, 2.035, 22.959], ["Cu", 1.896, 4.524, 23.094], ["Cu", 1.896, 7.019, 23.217], ["Cu", 1.896, 9.605, 23.446], ["Cu", -0.632, 12.11, 23.596], ["Cu", -0.632, 14.593, 23.786], ["Cu", -0.632, 17.116, 24.068], ["Cu", -0.632, 19.616, 24.324], ["Cu", 0.632, 0.582, 24.556], ["Cu", 0.632, 3.14, 24.796], ["Cu", 0.632, 5.661, 24.949], ["Cu", 0.632, 8.171, 25.1], ["Cu", 0.632, 10.705, 25.314], ["Cu", 0.632, 13.204, 25.503], ["Cu", 0.632, 15.694, 25.719], ["Cu", 0.632, 18.207, 25.976], ["Cu", 0.632, 20.735, 26.206], ["Cu", 1.896, 1.707, 26.427], ["Cu", 1.896, 4.257, 26.642], ["Cu", 1.896, 6.779, 26.816], ["Cu", 1.896, 9.288, 26.996], ["Cu", -0.632, 11.801, 27.206], ["Cu", -0.632, 14.302, 27.414], ["Cu", -0.632, 16.804, 27.636], ["Cu", -0.632, 19.327, 27.864], ["Cu", 0.632, 0.291, 28.083], ["Cu", 0.632, 2.828, 28.296], ["Cu", 0.632, 5.364, 28.503], ["Cu", 0.632, 7.883, 28.694], ["Cu", 0.632, 10.392, 28.892], ["Cu", 0.632, 12.902, 29.105], ["Cu", 0.632, 15.408, 29.315], ["Cu", 0.632, 17.924, 29.531], ["Cu", 0.632, 20.448, 29.748], ["Cu", 1.896, 1.412, 29.96], ["Cu", 1.896, 3.942, 30.171], ["Cu", 1.896, 6.469, 30.379], ["Cu", 1.896, 8.985, 30.58], ["Cu", -0.632, 11.496, 30.786], ["Cu", -0.632, 14.009, 31.0], ["Cu", -0.632, 16.523, 31.207], ["Cu", -0.632, 19.043, 31.42], ["Cu", 0.632, 0.003, 31.631], ["Cu", 0.632, 2.526, 31.84], ["Cu", 0.632, 5.051, 32.052], ["Cu", 0.632, 7.572, 32.261], ["Cu", 0.632, 10.088, 32.468], ["Cu", 0.632, 12.603, 32.676], ["Cu", 0.632, 15.122, 32.889], ["Cu", 0.632, 17.641, 33.094]], "upper_crystal": {"fills_the_heights_above_A": 33.201, "vectors_A": [[2.5284, 0.0, 0.0], [1.2642, 21.5654, 0.0], [0.0, 2.5197, 0.2096]], "atoms_A": [["Cu", 1.896, 9.269, 27.017]]}}, "run_times": ["r²SCAN relaxation between two leads, in our DFT code (210 atoms): 30 s on one H100.", "r²SCAN transmission in our DFT code, in which at least one calculation stopped for want of memory: 1,577 s on 32 vCPUs (AMD EPYC 9755).", "r²SCAN transmission in our DFT code (288 atoms): 576 s on one H100.", "PBEsol transmission in our DFT code, in which at least one calculation stopped for want of memory (288 atoms): 765 s on 32 vCPUs (Intel Xeon).", "PBEsol transmission in our DFT code (288 atoms): 673 s on one H100.", "LAK transmission in our DFT code, in which at least one calculation stopped for want of memory: 409 s on 32 vCPUs (Intel Xeon).", "LAK transmission in our DFT code (288 atoms): 805 s on one H100."]}